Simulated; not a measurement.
{"formula": "K5H3F2", "space_group": "C2/m", "property": "electric field gradients and quadrupole couplings", "method": {"name": "r²SCAN", "program": "dft", "known_error": "In our tests on 74 crystals, 83 quadrupole couplings of various elements lay typically 10% from the measured ones, and within 25% four times in five, though small ones can be far off."}, "notes": ["The gradients are for atoms at rest. Vzz is the tensor's principal value of largest size. A coupling is the size of eQVzz/h, for the isotope's tabulated quadrupole moment Q (Stone, IAEA, INDC(NDS)-0833, 2021). A site's number counts its element's sites in the structure's order.", "Our tests had no ²H.", "The remaining notes are on the crystal's structure and ground state.", "The gap in r²SCAN is typically 20 to 30% too narrow, by our tests."], "structure": {"cell": {"a": 12.867, "b": 3.885, "c": 9.518, "beta": 119.45}, "sites": [["K", "2a", 0, 0, 0], ["K", "4i", 0.1982, 0, 0.8116], ["K", "4i", 0.4032, 0, 0.6072], ["H", "2c", 0, 0, 0.5], ["H", "4i", 0.2015, 0, 0.2951], ["F", "4i", 0.4007, 0, 0.0972]], "relaxed_in": "r²SCAN", "starting_structure": "a calculated one from the Alexandria database"}, "values": {"sites": {"K1": {"Vzz_1e21_V_per_m2": 0.52, "asymmetry": 0.45, "Vzz_axis": "at 48° to its shortest bond (to F)", "isotope": "39K", "quadrupole_coupling_size_MHz": 0.76, "highest_NQR_line_MHz": 0.392}, "K2": {"Vzz_1e21_V_per_m2": 0.187, "asymmetry": 0.47, "Vzz_axis": "at 44° to its shortest bond (to F)", "isotope": "39K", "quadrupole_coupling_size_MHz": 0.273, "highest_NQR_line_MHz": 0.141}, "K3": {"Vzz_1e21_V_per_m2": -0.28, "asymmetry": 0.26, "Vzz_axis": "at 70° to its shortest bond (to F)", "isotope": "39K", "quadrupole_coupling_size_MHz": 0.406, "highest_NQR_line_MHz": 0.205}, "H1": {"Vzz_1e21_V_per_m2": -0.02, "asymmetry": 0.6, "isotope": "2H", "quadrupole_coupling_size_MHz": 0.0014, "highest_NQR_line_MHz": 0.0012}, "H2": {"Vzz_1e21_V_per_m2": -0.006, "asymmetry": 0.69, "isotope": "2H", "quadrupole_coupling_size_MHz": 0.0004, "highest_NQR_line_MHz": 0.0004}, "F": {"Vzz_1e21_V_per_m2": -0.168, "asymmetry": 0.78}}}, "ground_state": {"method": "r²SCAN", "program": "dft", "energy_above_hull_meV_per_atom": 6, "magnetic_order": "none"}, "run_times": {"this_property": ["r²SCAN single point with electric field gradients (10 atoms, 200 k-points): 14 s on 4 vCPUs (Intel Xeon)."]}}